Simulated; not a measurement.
{"formula": "V5Fe", "space_group": "Cmmm", "property": "relaxed structure and formation energy", "method": {"name": "r²SCAN", "program": "dft", "known_error": "On magnetic metals in our tests, it missed measured formation enthalpies by 0.08 eV per atom and volumes by 2% on average. Its competing phases and elements may have used one too. Put on one zero, their energies agreed within 0.13 meV per atom in nine of ten, but about one magnetic run in fifty ended in another state."}, "notes": ["A learned potential took the relaxation's first steps, and DFT finished it. No distortion of lower symmetry was looked for, except any that an order of spins or orbitals brings, so the crystal may be unstable against one.", "The hull is built from a list of measured and predicted phases of these elements, in the same method. Most of those were relaxed by a learned potential and then loosely by DFT, which in a few left the potential's cell as it was.", "In our tests the cohesive energies of 22 transition metals missed by 0.4 eV per atom on average, and a compound carries its elements' errors in proportion.", "The states at the Fermi level are averaged over about 0.1 eV.", "A label such as V1 counts that element's sites, in the structure's order.", "The formation energy is relative to bcc V and ferromagnetic bcc Fe.", "Our list of phases has no other structure of this formula, so none was compared.", "r²SCAN puts the magnetic metals Cr, Fe and Co too low in energy beside many of their compounds, so one that has been made can seem unstable, most of all where that element is among its competing phases. In our tests, the formation energies of CoSb, Co₂P, Zr₂Co, HfCo₂, FeGe, FeSi and Cr₃Si lay about 0.1 to 0.2 eV per atom above measured ones, but those of Pt's alloys with Cr or Fe (CrPt₃, FePt, FePt₃ and Fe₃Pt) lay about as far below.", "r²SCAN can give a metal moments that are too large, or that the real one lacks, and can choose the wrong order."], "structure": {"cell": {"a": 4.159, "b": 8.862, "c": 4.116}, "sites": [["V", "2a", 0, 0, 0], ["V", "4i", 0, 0.3356, 0], ["V", "4j", 0, 0.1622, 0.5], ["Fe", "2c", 0.5, 0, 0.5]], "relaxed_in": "r²SCAN", "before_relaxation": {"source": "a calculated one from the Open Quantum Materials Database", "space_group": "Cmmm", "cell": {"a": 4.131, "b": 8.83, "c": 4.115}, "sites": [["V", "2a", 0, 0, 0], ["V", "4i", 0, 0.3359, 0], ["V", "4j", 0, 0.1626, 0.5], ["Fe", "2c", 0.5, 0, 0.5]]}}, "values": {"formation_energy_eV_per_atom": -0.051, "energy_above_hull_meV_per_atom": 9, "cohesive_energy_eV_per_atom": 4.72, "band_gap_eV": 0.0, "states_at_fermi_level_per_eV_per_atom": 0.9, "unenhanced_sommerfeld_coefficient_mJ_per_K2_per_mol_of_atoms": 2.12, "density_g_per_cm3": 6.8, "volume_Å3_per_atom": 12.64, "magnetic_order": "ferrimagnetic", "kind_of_order_is_decided_in_this_method": true, "net_moment_μB_per_formula_unit": 0.02, "dimensions_of_bonding": 3, "is_polar": false, "nearest_neighbours_Å": {"V–V": 2.51, "V–Fe": 2.52}, "neighbours": {"V1": "10 V (4 at 2.51, 4 at 2.54 and 2 at 2.97 Å) and 4 Fe at 2.93 Å", "V2": "2 Fe at 2.52 Å and 12 V (6 at 2.54 to 2.57 and 6 at 2.91 to 2.97 Å)", "V3": "11 V at 2.51 to 2.93 Å and 3 Fe (2 at 2.53 and 1 at 2.99 Å)", "Fe": "14 V (8 at 2.52 to 2.53 and 6 at 2.93 to 2.99 Å)"}, "lowest_mixture_of_other_formulas": [{"formula": "V3Fe", "space_group": "P4/mmm", "share_of_atoms": 0.571, "formation_energy_eV_per_atom": -0.085, "structure_is_by_analogy": true}, {"formula": "V17Fe", "space_group": "Cmmm", "share_of_atoms": 0.429, "formation_energy_eV_per_atom": -0.027, "structure_is_from": "our own calculations"}], "energy_above_that_mixture_meV_per_atom": 9}, "notes_on_the_results": {"notes": ["The relaxed crystal is itself among the listed phases, one from OQMD."]}, "run_times": {"relaxation_and_ground_state": ["The learned potential PET-OMat, first guess at the structure, which DFT may not use (6 atoms): 15 s on 4 vCPUs (Intel Xeon).", "r²SCAN single point, 26 runs (6 atoms, spin-polarised): from 29 s (128 k-points) to 3.6 min (504 k-points, light settings) on 4 vCPUs (AMD EPYC), summing to 47 min.", "r²SCAN single point, 7 runs (12 atoms, spin-polarised, light settings): from 22 s (320 k-points) to 3.9 min (288 k-points) on 16 vCPUs (AMD EPYC), summing to 7.7 min.", "r²SCAN relaxation, 3 runs (spin-polarised): from 17 s (6 atoms, 504 k-points, 7 steps) to 36 s (12 atoms, 576 k-points, 6 steps) on 16 vCPUs (AMD EPYC), summing to 70 s.", "r²SCAN relaxation (6 atoms, 504 k-points, 6 steps): 17 s on 4 vCPUs (AMD EPYC).", "r²SCAN single point, 7 runs (6 atoms): from 10 s (640 k-points, light settings) to 37 s (1,152 k-points, spin-polarised) on 4 vCPUs (AMD EPYC), summing to 2.5 min.", "r²SCAN single point, 14 runs (12 atoms, spin-polarised): from 10 s (320 k-points, light settings) to 32 s (378 k-points, light settings) on 16 vCPUs (AMD EPYC), summing to 4.3 min.", "r²SCAN relaxation, 2 runs (12 atoms, 320 k-points, spin-polarised, 6 steps): 1.9 to 2.1 min each on 16 vCPUs (AMD EPYC).", "r²SCAN single point with band energies (6 atoms, 1,152 k-points, bands at 456 k-points, spin-polarised): 19 s on 16 vCPUs (AMD EPYC).", "Together these used 8.0 vCPU-hours."]}}